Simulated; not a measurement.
{"formula": "BaMgBe2F8", "space_group": "C2/m", "property": "effective masses", "method": {"name": "r²SCAN without spin–orbit coupling or phonons, as the bare bands' conductivity masses, averaged over each edge's carriers at 300 K", "program": "The DFT code and BoltzTraP2 26.3.1", "known_error": "We have no test on bands as narrow as its holes', whose masses depend strongly on the functional, and whose real carriers often hop as small polarons, while in our tests the electrons' masses of 12 semiconductors were 8% off HSE06's."}, "notes": ["A carrier's mass is the harmonic mean over directions.", "The distance to the next band is the least at one k-point, among the states within 0.1 eV of the edge.", "Values are capped at 50 mₑ. A heavier mass is only rough, and the interpolation's noise can make it far too light.", "The remaining notes are on the crystal's structure and ground state.", "The gap of a halide in r²SCAN is typically 25 to 35% too narrow, by our tests."], "caution": "The crystal's structure or ground state is in some doubt; see the notes after the results.", "structure": {"cell": {"a": 8.297, "b": 5.222, "c": 7.535, "beta": 93.66}, "sites": [["Ba", "2a", 0, 0, 0], ["Mg", "2c", 0, 0, 0.5], ["Be", "4i", 0.3655, 0, 0.7133], ["F", "4i", 0.225, 0, 0.577], ["F", "4i", 0.3159, 0, 0.9112], ["F", "8j", 0.0294, 0.2561, 0.3073]], "relaxed_in": "r²SCAN", "starting_structure": "a calculated one from the Alexandria database"}, "values": {"electron_mass_mₑ": 0.62, "electron_masses_by_direction_mₑ": {"at 6° from c": 0.77, "across that direction": 0.57}, "electron_density_of_states_mass_mₑ": 0.62, "effective_density_of_conduction_states_at_300_K_per_cm3": 1.2e+19, "conduction_bottom_at": "Γ", "distance_to_the_next_conduction_band_eV": 1.35, "hole_mass_mₑ": 4.7, "hole_masses_by_direction_mₑ": {"along b": 2.7, "along a": 3.8, "normal to the ab plane": "over 50"}, "hole_density_of_states_mass_mₑ": 6.5, "effective_density_of_valence_states_at_300_K_per_cm3": 4.1e+20, "valence_top_at": "Γ", "distance_to_the_next_valence_band_eV": 0.15}, "ground_state": {"method": "r²SCAN", "program": "dft", "energy_above_hull_meV_per_atom": 25, "magnetic_order": "none"}, "notes_on_the_results": {"notes": ["Holes, whose edge lies at Γ: 2.71 mₑ along b, 3.79 along a and 1700 normal to the ab plane, with a harmonic mean of 4.74. Their density-of-states mass, with all bands and valleys, is 6.46 mₑ. At the edge's own wavevector, the next band lies 0.26 eV lower. Among the states within 0.1 eV of the edge, that vertical distance falls to about 0.15 eV.", "The remaining notes are on the crystal's structure and ground state.", "Started from a learned potential's guess instead, DFT relaxes the crystal into another form, with space group P-3m1 and 13.71 Å³ per atom, which is 10 meV per atom lower, and which the energy above the hull doesn't count."]}, "run_times": {"this_property": ["r²SCAN single point with band energies, 5 runs (12 atoms, 63 k-points): from 6 s (bands at 101 k-points) to 23 s (bands at 145 k-points) on 16 vCPUs, summing to 62 s.", "BoltzTraP2, band interpolation and Boltzmann transport (12 atoms, 5 bands, 442 irreducible k-points): 9 s on 4 vCPUs (AMD EPYC).", "Together these used 17 vCPU-minutes."]}}